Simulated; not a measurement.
{"formula": "KPrTe4", "space_group": "P4/nbm", "property": "large polarons", "method": {"name": "r²SCAN+rVV10, by Fröhlich's model and Feynman's solution of it, from the band masses, the Born charges and the vibrations at Γ, with the response to a field in r²SCAN", "program": "our DFT code", "known_error": "In our tests on six simple semiconductors and halides, the electrons' coupling lay within 20% of the value that follows from measurements in five (listed by Devreese, arXiv:cond-mat/0004497) and was half of it in CuCl (whose measured phonon we took from memory), and holes, edges of d or f bands and compounds of Pb, Bi or Po weren't tested; none of those tests used our PAW files with 4f in the core."}, "notes": ["Spin–orbit coupling is left out. Where an edge is made of the levels of Te, other than s levels, it can change that carrier's mass severalfold, and the other values change with the mass.", "With 4f held in the core, the band edges are those of the other electrons, and the real crystal may have a 4f level between them.", "Masses are in electron masses, at the polar phonons' energy from each band edge, and α is the Fröhlich coupling. The model leaves out short-range forces, which can trap a carrier whatever its α.", "Here k is in the reciprocal vectors of the cell that is given.", "The remaining notes are on the crystal's structure and ground state.", "Pr is calculated as trivalent, with its 4f electrons held in the core, so their moment and levels are left out. Its PAW file is pslibrary's, regenerated with an added f projector that was set by agreement with VASP.", "Without spin–orbit coupling, a narrow gap in r²SCAN+rVV10 of a compound of Sb, Te, Hg or Tl can be too wide as well as too narrow.", "The ground state's values with spin–orbit coupling are our DFT code's without it, plus the changes that VASP finds in r²SCAN, since our DFT code can't add it with our PAW files that hold 4f electrons in the core."], "caution": "Some of these results are doubtful; see the notes after them.", "structure": {"origin_choice": 2, "cell": {"a": 6.946, "c": 8.707}, "sites": [["K", "2a", 0.25, 0.25, 0], ["Pr", "2b", 0.25, 0.25, 0.5], ["Te", "8m", 0.1078, 0.8922, 0.2789]], "relaxed_in": "r²SCAN+rVV10", "starting_structure": "a measured one from the Crystallography Open Database"}, "values": {"electron_frohlich_coupling": 0.782, "electron_polaron_binding_meV": 14, "electron_polaron_mass_m_e": 0.55, "hole_frohlich_coupling": 0.663, "hole_polaron_binding_meV": 12, "hole_polaron_mass_m_e": 0.43, "mean_longitudinal_polar_phonon_meV": 18}, "ground_state": {"method": "r²SCAN+rVV10", "program": "our DFT code", "energy_above_hull_meV_per_atom": 0, "magnetic_order_without_4f_moments": "none"}, "notes_on_the_results": {"notes": ["ε∞ is 8.83 and ε₀ is 11.7, and 1/ε∞ − 1/ε₀, as a mean over directions, is 0.0304. The longitudinal polar modes that screen most lie at about 18 meV.", "Electrons, at a point near k = (0.29, 0.29, 0): the conductivity mass is 0.46, and α uses ⟨√m⟩² = 0.74. Summed over the polar modes, α is 0.78, and with a mean phonon of 18 meV the length √(ħ/2mω) is 17.0 Å. The polaron is bound by 14.2 meV, and its mass is 0.55. With the band's anisotropy, the coupling adds to the polaron's mass, to first order, as α = 0.98 would in a round band. By direction and band, the masses run from about 0.24 to 3.0 or more, so one mass stands for them only roughly.", "Holes, at Γ: the conductivity mass is 0.38, and α uses ⟨√m⟩² = 0.49. Summed over the polar modes, α is 0.66, and with a mean phonon of 18 meV the length √(ħ/2mω) is 20.8 Å. The polaron is bound by 12.0 meV, and its mass is 0.43. With the band's anisotropy, the coupling adds to the polaron's mass, to first order, as α = 0.81 would in a round band. By direction and band, the masses run from about 0.25 to 5.8 or more, so one mass stands for them only roughly.", "Each band within 0.12 eV of an edge is calculated out to 0.4 Å⁻¹ from it, and interpolated smoothly between the calculated directions. The conductivity mass is from the carriers' mean squared speed in those bands, by Boltzmann's weights. Their kT is set to two fifths of the phonons' energy, so that a parabolic band's current would be carried at that energy.", "For the coupling and the range of masses, a band is taken as a parabola in each direction, which understates α and the polaron's mass where it flattens further out. Where it doesn't reach the phonons' energy, the parabola is fitted where it comes nearest to that, and is rough. In the coupling, a split-off band counts by its Boltzmann factor at 300 K, or is left out if it's over 0.04 eV away and flat in some direction. A polaron's mass is the conductivity mass times the factor that Feynman's whole solution gives for the ellipsoid that best fits its band.", "With so narrow a calculated gap, ε∞ and a light band's mass can be far off, and the polarons' values with them."]}, "run_times": {"this_property": ["Our DFT code, r²SCAN+rVV10 finite-difference Γ-point phonons with their ground state (12 atoms, 64 k-points): 4.5 min on 16 vCPUs (AMD EPYC).", "Our DFT code, r²SCAN DFPT permittivity and Born charges with their ground state (12 atoms, 64 k-points, 240-point k-mesh for the field's response in a reduced basis): 5.8 min on 16 vCPUs (AMD EPYC).", "Our DFT code, r²SCAN+rVV10 single point with band energies, 2 runs (12 atoms, 64 k-points): 11 s (bands at 49 k-points) and 17 s (bands at 92 k-points) on 16 vCPUs (AMD EPYC).", "Our DFT code, r²SCAN+rVV10 single point with band energies (12 atoms, 64 k-points, bands at 1 k-point): 13 s on 4 vCPUs (AMD EPYC).", "Together these used 2.9 vCPU-hours."]}}